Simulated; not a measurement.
{"formula": "NiRhCu3", "space_group": "Cc", "property": "magnetocrystalline anisotropy and orbital moments", "method": {"name": "r²SCAN with spin–orbit coupling, in the projected form, by second variation, summed by tetrahedra, without the spins' canting", "program": "dft", "known_error": "On 20 ferromagnetic metals in our tests, given their measured structures and orders, it had the measured easy direction for 16 and the anisotropy constant within a factor of two for 10, but another order can reverse its sign. r²SCAN has no unique form for spins that can tilt. On 60 random magnets with small cells, in the DFT code but with smearing, older PAW data and coarser k-meshes, the spin–orbit part in its multicollinear form, which we trust less, differed from the projected form's by a median of 21%, and had the other sign for 6."}, "notes": ["The anisotropy is for 0 K, and includes the dipolar energy. We haven't tested the orbital moments against measurements."], "caution": "The crystal's structure or ground state is in some doubt; see the notes after the results.", "structure": {"cell": {"a": 11.437, "b": 4.431, "c": 4.865, "beta": 106.63}, "sites": [["Ni", "4a", 0, 0.084, 0], ["Rh", "4a", 0.0971, 0.4073, 0.6992], ["Cu", "4a", 0.2027, 0.0858, 0.396], ["Cu", "4a", 0.304, 0.4169, 0.101], ["Cu", "4a", 0.3964, 0.0872, 0.7954]], "relaxed_in": "r²SCAN", "starting_structure": "a calculated one from the Alexandria database"}, "values": {"anisotropy_constant_MJ_per_m3": 0.12, "anisotropy_energy_meV_per_magnetic_atom": 0.021, "easy_axis": "[−0.78 0 1]", "hard_axis": "[0.31 0 1]", "direction_is_clear_of_the_k_point_error": true, "spin_magnetisation_T": 0.15, "orbital_moments_μB": {"spins along [−0.78 0 1]": {"Ni": 0.047, "Rh": 0.027}, "spins along b": {"Ni": 0.041, "Rh": 0.027}}}, "ground_state": {"method": "r²SCAN", "program": "dft", "energy_above_hull_meV_per_atom": 47, "magnetic_order": "ferromagnetic", "kind_of_order_is_decided_in_this_method": false}, "notes_on_the_results": {"notes": ["Spin–orbit coupling is added to the collinear state by second variation. In r²SCAN the spin moments within atomic spheres are Ni 0.52, Rh 0.30 μB. The magnetic atoms are taken to be those of Ni and Rh.", "The easiest direction is [−0.78 0 1]. Spins along b cost 0.0213 meV per magnetic atom more, and along [0.31 0 1], the hardest, 0.0952. The barrier between the first two is K = 0.116 MJ/m³, to within about 0.055 from the k-points and how they are summed.", "In meV per magnetic atom, the energy along b less that along [−0.78 0 1] is made of +0.0194 from spin–orbit coupling in second variation with smearing, +0.0025 from removing the smearing and −0.0006 from the dipolar fields between the atoms (without a sample's shape). Half the change in each element's spin–orbit energy is Ni +0.0276, Rh −0.0025, Cu −0.0037. That splits what two elements cause together equally between them, and would add up to the first part if second order were exact.", "Orbital moments are means over a site's atoms, projected on orthogonalised (Löwdin) atomic orbitals, in second variation, and positive where parallel to the atom's spin.", "The anisotropy field 2|K|/M would be 1.94 T and the hardness 2.55, but no field, magnetic hardness or energy product is given as a value where μ₀M is under 0.2 T.", "The dipolar part is summed over the spin density of the run without spin–orbit coupling. It leaves out each atom's field on itself, taking an atom to be all the points that lie nearest to it.", "In its projected form, r²SCAN sees the spin density only along the direction that is being tested, so a tilt of the spins away from that direction has no exchange field. Symmetry lets the spins cant when they lie along some of these directions. The projected form leaves out the energy of that canting, which can exceed the whole anisotropy, and reverse its sign.", "The finest k-mesh has 9,720 points. The directions' energies are summed on it by tetrahedra, which have no smearing but converge more slowly with the k-mesh. The density, the spin and orbital moments and the elements' shares have a Gaussian smearing of 0.1 eV. The PAW data and the cutoff, of 528 eV, are the defaults of the DFT code.", "The remaining notes are on the crystal's structure and ground state.", "The magnetic order is undecided, since the lowest states are too close to rank with confidence. DFT often gives a metal weak moments that the real one lacks, so this one's may not be real."]}, "run_times": {"this_property": ["r²SCAN single point (10 atoms, 360 k-points, spin-polarised): 37 s on 8 vCPUs (Intel Xeon).", "NumPy and SciPy, dipolar sum over the spin density: 3 s on 8 vCPUs (Intel Xeon).", "r²SCAN single point with force-theorem magnetic anisotropy, continued from the converged state, 2 runs (10 atoms, 360 k-points, spin-polarised): 6.7 min (2,880-point k-mesh for the non-self-consistent bands) and 18 min (9,720-point k-mesh for the non-self-consistent bands) on 8 vCPUs (Intel Xeon).", "Together these used 3.4 vCPU-hours."]}}